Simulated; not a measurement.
{"material": "YSc₀.₂₅In₀.₇₅O₃/KTaO₃ on SrTiO₃(001)", "family": "junctions of perovskite oxides", "design": {"substrate": "SrTiO3", "face": "001", "first": "YSc0.25In0.75O3", "second": "KTaO3"}, "junction": "YSc₀.₂₅In₀.₇₅O₃/KTaO₃ on SrTiO₃(001)", "structure": "perovskite", "substrate": "SrTiO₃", "face": "(001)", "method": {"program": "dft", "version": "0.2.0 for most permittivities and relaxations of superlattices", "settings": "PAW at 520 eV. Each layer is relaxed in r²SCAN as a strained bulk crystal. Its band edges are those of a dielectric-dependent hybrid, which is PBE0 with its share of exact exchange set once to the inverse of the layer's electronic permittivity in r²SCAN. r²SCAN adds the shifts from a finer k-mesh and from spin–orbit coupling. The potentials at the atoms of an r²SCAN superlattice line up the two layers, whose middles are held while the interfaces relax, and the barriers are the mean of its two interfaces'."}, "check_against_measurements": {"summary": "The barrier for holes was compared with five measured junctions (Schafranek et al., 2011; Treske et al., 2015; Baniecki et al., 2017; Kim et al., 2019; Hoffmann et al., 2026), which are too few for a verdict. Two of the five are photoemission values that their authors think 0.3 and 0.4 eV too small, and two more junctions were left out since laboratories disagree. Its mean error was 0.58 eV in a value, more than the measured values' mean size of 0.34 eV, and 0.43 eV in a change between two junctions, which beats predicting no change (0.73 eV) only through one of the five. Two barriers calculated as 1.1 eV were measured as 0.16 and 0.30 eV, and one calculated as −0.54 eV as 0.15 eV. HSE06, which hadn't been chosen beforehand, did better on the same five, with 0.37 eV in a value and 0.16 eV in a change. The barrier for electrons did worse than predicting no change, with a mean error of 1.2 eV on six junctions, whose values were derived from valence offsets and gaps, or from tunnelling fits that their authors call underestimates (Kim et al., 2017 and 2019; Cho et al., 2021). Alloys and the gaps are unchecked.", "properties": {"barrier for holes": {"bar": "missed, with too few cases, an error in a change of 0.43 eV, against a bar of 0.35 and 0.73 for predicting no change, and an error in a value of 0.58 eV, against a bar of 0.17", "least_change_taken_as_resolved": "0.75 eV"}}, "failed": {"barrier for electrons": "an error in a change of 0.83 eV, against a bar of 0.13 and 0.27 for predicting no change"}}, "warnings": "An alloy is one small ordered cell, the interfaces are undoped, and the atoms don't vibrate. Whether a layer could be grown, or would relax its strain, separate or take another structure, is untested. Each bulk layer keeps a centre of inversion, so a ferroelectric is calculated unpolarised. The superlattice's free planes can polarise. In five junctions with a titanate, barring their moves in the plane changed the r²SCAN line-up by up to 0.05 eV. Relaxed in the DFT code's r²SCAN, eleven alloys' lattice constants lay from 0.1% below to 0.8% above the interpolated ones, so an alloy's strains can be out by that much. Two B cations in equal amounts are in rock-salt order, whose gap may be far from a random alloy's. The layers share an AO plane at one interface and a BO₂ plane at the other, and the barriers are the mean of the two. Those planes leave no charge even where the cations' valences differ, so any electron gas is left out.", "definitions": "The barrier for electrons is the second layer's conduction edge less the first's, and that for holes is the first's valence edge less the second's. Of the four methods, the last is the result, and the only one that the check against measurements speaks of. The substrate only sets the lattice in the plane. Strain is positive under tension, against a lattice that in an alloy is interpolated linearly between calculated ones.", "barriers_from_the_first_layer_into_the_second_eV": {"r²SCAN": {"electrons": -1.867, "holes": 0.543}, "HSE06": {"electrons": -1.807, "holes": 0.553}, "dielectric-dependent hybrid": {"electrons": -1.874, "holes": 0.36}, "that hybrid with spin–orbit coupling": {"electrons": -2.02, "holes": 0.361}}, "calculated_alignment": "staggered (type II)", "layers": [{"material": "YSc₀.₂₅In₀.₇₅O₃", "is_an_ordered_model_of_an_alloy": true, "strains_along_the_cell_vectors_in_the_plane_percent": [-2.23, -2.23], "principal_strains_in_the_plane_percent": [-2.23, -2.23], "strain_along_the_growth_percent": 3.58, "mean_bonds_A": {"In–O": 2.156, "Sc–O": 2.097}, "mean_B_O_B_angles_degrees": {"in the plane": 137.5, "across the plane": 136.0}, "electronic_permittivity_r2scan": 4.2, "share_of_exact_exchange": 0.238, "orbitals_of_the_edges_r2scan": {"valence": {"O 2p": 0.923, "In 4d": 0.058, "Y 4d": 0.016}, "conduction": {"O 2s": 0.265, "O 2p": 0.125, "In 5s": 0.306, "Sc 4s": 0.027, "Y 4s": 0.011, "Y 5s": 0.244, "Y 4d": 0.014}}, "gap_eV": {"r²SCAN": 4.005, "HSE06": 4.895, "dielectric-dependent hybrid": 5.514, "that hybrid with spin–orbit coupling": 5.513}, "structure_before_relaxing_A": {"symbols": ["O", "O", "O", "O", "O", "O", "O", "O", "O", "O", "O", "O", "In", "In", "In", "Sc", "Y", "Y", "Y", "Y"], "cell": [[5.524, 0.0, 0.0], [0.0, 5.524, 0.0], [0.0, 0.0, 8.099869]], "positions": [[1.2429, 1.5191, -0.202479], [4.0049, 1.2429, 0.202479], [1.5191, 4.2811, -0.202479], [4.2811, 4.0049, 0.202479], [0.276224, 0.0, 2.024967], [2.485776, 2.762, 2.024967], [1.2429, 1.5191, 4.252414], [4.0049, 1.2429, 3.847455], [1.5191, 4.2811, 4.252414], [4.2811, 4.0049, 3.847455], [-0.276224, 0.0, 6.074902], [3.038224, 2.762, 6.074902], [0.0, 0.0, 0.0], [2.762, 2.762, 0.0], [0.0, 0.0, 4.049935], [2.762, 2.762, 4.049935], [2.762, 0.0, 2.024967], [0.0, 2.762, 2.024967], [2.762, 0.0, 6.074902], [0.0, 2.762, 6.074902]]}, "structure_after_relaxing_A": {"symbols": ["O", "O", "O", "O", "O", "O", "O", "O", "O", "O", "O", "O", "In", "In", "In", "Sc", "Y", "Y", "Y", "Y"], "cell": [[5.524, 0.0, 0.0], [0.0, 5.524, 0.0], [-0.008902, 0.00827, 8.276926]], "positions": [[1.076872, 1.678656, 7.591575], [3.840263, 1.09114, 0.661708], [1.674834, 4.44113, 7.615217], [4.438226, 3.853614, 0.68535], [0.767989, 0.348555, 2.066745], [2.005214, 3.101916, 2.120793], [1.096515, 1.704034, 4.716175], [3.813366, 1.104991, 3.535486], [1.701732, 4.427279, 4.741439], [4.418583, 3.828236, 3.560751], [4.747108, -0.340284, 6.21018], [3.509884, 2.430354, 6.156133], [0.0, -0.0, 0.0], [2.762, 2.762, 0.0], [-0.004451, 0.004135, 4.138463], [2.757549, 2.766135, 4.138463], [2.888339, -0.31923, 2.09732], [-0.129456, 2.446805, 2.115468], [2.626759, 0.3275, 6.179606], [0.120554, 3.085465, 6.161458]]}}, {"material": "KTaO₃", "is_an_ordered_model_of_an_alloy": false, "strains_along_the_cell_vectors_in_the_plane_percent": [-2.11, -2.11], "principal_strains_in_the_plane_percent": [-2.11, -2.11], "strain_along_the_growth_percent": 0.8, "mean_bonds_A": {"Ta–O": 1.972}, "mean_B_O_B_angles_degrees": {"in the plane": 179.8, "across the plane": 180.0}, "electronic_permittivity_r2scan": 4.86, "share_of_exact_exchange": 0.206, "orbitals_of_the_edges_r2scan": {"valence": {"O 2p": 0.999}, "conduction": {"Ta 5d": 1.0}}, "gap_eV": {"r²SCAN": 2.68, "HSE06": 3.64, "dielectric-dependent hybrid": 3.999, "that hybrid with spin–orbit coupling": 3.854}, "structure_before_relaxing_A": {"symbols": ["O", "O", "O", "O", "O", "O", "O", "O", "O", "O", "O", "O", "Ta", "Ta", "Ta", "Ta", "K", "K", "K", "K"], "cell": [[5.524, 0.0, 0.0], [0.0, 5.524, 0.0], [0.0, 0.0, 8.082705]], "positions": [[1.2429, 1.5191, -0.202078], [4.0049, 1.2429, 0.202078], [1.5191, 4.2811, -0.202078], [4.2811, 4.0049, 0.202078], [0.276186, 0.0, 2.020676], [2.485814, 2.762, 2.020676], [1.2429, 1.5191, 4.24343], [4.0049, 1.2429, 3.839274], [1.5191, 4.2811, 4.24343], [4.2811, 4.0049, 3.839274], [-0.276186, 0.0, 6.062029], [3.038186, 2.762, 6.062029], [0.0, 0.0, 0.0], [2.762, 2.762, 0.0], [0.0, 0.0, 4.041352], [2.762, 2.762, 4.041352], [2.762, 0.0, 2.020676], [0.0, 2.762, 2.020676], [2.762, 0.0, 6.062029], [0.0, 2.762, 6.062029]]}, "structure_after_relaxing_A": {"symbols": ["O", "O", "O", "O", "O", "O", "O", "O", "O", "O", "O", "O", "Ta", "Ta", "Ta", "Ta", "K", "K", "K", "K"], "cell": [[5.524, 0.0, 0.0], [0.0, 5.524, 0.0], [0.0, 0.0, 8.043456]], "positions": [[1.378832, 1.383162, 8.042561], [4.140832, 1.378838, 0.000896], [1.383168, 4.145162, 8.042561], [4.145168, 4.140838, 0.000896], [0.00083, 0.000186, 2.010864], [2.76117, 2.762186, 2.010864], [1.378832, 1.383162, 4.022624], [4.140832, 1.378838, 4.020832], [1.383168, 4.145162, 4.022624], [4.145168, 4.140838, 4.020832], [5.52317, -0.000186, 6.032592], [2.76283, 2.761814, 6.032592], [0.0, 0.0, -0.0], [2.762, 2.762, -0.0], [0.0, 0.0, 4.021728], [2.762, 2.762, 4.021728], [2.761977, -3e-06, 2.010864], [2.3e-05, 2.761997, 2.010864], [2.762023, 3e-06, 6.032592], [-2.3e-05, 2.762003, 6.032592]]}}], "superlattice": {"thicknesses_A": {"KTaO₃": 22.1, "YSc₀.₂₅In₀.₇₅O₃": 26.9}, "atoms_held": [1, 3, 6, 8, 11, 14, 17, 20, 23, 26, 29, 31, 34, 36, 39, 42, 45, 48, 51, 53, 56, 59, 63, 66, 70, 73, 76, 79, 82, 85, 89, 92, 95, 98, 102, 105, 108, 111, 115, 118], "structure_before_relaxing_A": {"symbols": ["O", "O", "O", "O", "O", "O", "O", "O", "O", "O", "O", "O", "O", "O", "O", "O", "O", "O", "O", "O", "O", "O", "O", "O", "O", "O", "O", "O", "O", "O", "O", "O", "O", "Ta", "Ta", "Ta", "Ta", "Ta", "Ta", "Ta", "Ta", "Ta", "Ta", "Ta", "K", "K", "K", "K", "K", "K", "K", "K", "K", "K", "K", "O", "O", "O", "O", "O", "O", "O", "O", "O", "O", "O", "O", "O", "O", "O", "O", "O", "O", "O", "O", "O", "O", "O", "O", "O", "O", "O", "O", "O", "O", "O", "O", "O", "O", "O", "O", "O", "O", "O", "In", "In", "In", "In", "In", "In", "In", "In", "In", "In", "Sc", "Sc", "Sc", "Y", "Y", "Y", "Y", "Y", "Y", "Y", "Y", "Y", "Y", "Y", "Y", "Y"], "cell": [[5.524, 0.0, 0.0], [0.0, 5.524, 0.0], [-0.028932, 0.026878, 49.019514]], "positions": [[1.349901, 1.410039, 49.018618], [1.378832, 1.383162, 8.042561], [1.378832, 1.383162, 16.086017], [4.140832, 1.378838, 8.044352], [4.140832, 1.378838, 16.087808], [1.354236, 4.17204, 49.018618], [1.383168, 4.145162, 8.042561], [1.383168, 4.145162, 16.086017], [4.145168, 4.140838, 8.044352], [4.145168, 4.140838, 16.087808], [0.00083, 5.524186, 2.010864], [0.00083, 5.524186, 10.05432], [0.00083, 5.524186, 18.097776], [2.76117, 2.762186, 2.010864], [2.76117, 2.762186, 10.05432], [2.76117, 2.762186, 18.097776], [1.378832, 1.383162, 4.022624], [1.378832, 1.383162, 12.06608], [1.378832, 1.383162, 20.109536], [4.140832, 1.378838, 4.020832], [4.140832, 1.378838, 12.064288], [4.140832, 1.378838, 20.107744], [1.383168, 4.145162, 4.022624], [1.383168, 4.145162, 12.06608], [1.383168, 4.145162, 20.109536], [4.145168, 4.140838, 4.020832], [4.145168, 4.140838, 12.064288], [4.145168, 4.140838, 20.107744], [-0.00083, 5.523814, 6.032592], [-0.00083, 5.523814, 14.076048], [2.76283, 2.761814, 6.032592], [2.76283, 2.761814, 14.076048], [2.76283, 2.761814, 22.119504], [0.0, 0.0, -0.0], [0.0, 5.524, 8.043456], [0.0, 5.524, 16.086912], [2.762, 2.762, 8.043456], [2.762, 2.762, 16.086912], [0.0, 5.524, 4.021728], [0.0, 5.524, 12.065184], [0.0, 5.524, 20.10864], [2.762, 2.762, 4.021728], [2.762, 2.762, 12.065184], [2.762, 2.762, 20.10864], [2.761977, 5.523997, 2.010864], [2.761977, 5.523997, 10.05432], [2.761977, 5.523997, 18.097776], [2.3e-05, 2.761997, 2.010864], [2.3e-05, 2.761997, 10.05432], [2.3e-05, 2.761997, 18.097776], [2.762023, 5.524003, 6.032592], [2.762023, 5.524003, 14.076048], [-2.3e-05, 2.762003, 6.032592], [-2.3e-05, 2.762003, 14.076048], [-2.3e-05, 2.762003, 22.119504], [1.083549, 1.672453, 23.503385], [1.074647, 1.680723, 31.780311], [1.065745, 1.688993, 40.057237], [3.838038, 1.093207, 24.850444], [3.829136, 1.101477, 33.12737], [3.820234, 1.109747, 41.404296], [3.840263, 1.09114, 0.661708], [1.681511, 4.434927, 23.527027], [1.672609, 4.443197, 31.803953], [1.663707, 4.451467, 40.080879], [4.436001, 3.855681, 24.874086], [4.427099, 3.863951, 33.151012], [4.418197, 3.872221, 41.427938], [4.438226, 3.853614, 0.68535], [0.765764, 0.350622, 26.255481], [0.756862, 0.358892, 34.532407], [0.74796, 0.367162, 42.809333], [2.002989, 3.103983, 26.309529], [1.994087, 3.112253, 34.586455], [1.985185, 3.120523, 42.863381], [1.09429, 1.706101, 28.904911], [1.085388, 1.714371, 37.181837], [1.076486, 1.722641, 45.458763], [3.811141, 1.107058, 27.724222], [3.802239, 1.115328, 36.001148], [3.793337, 1.123598, 44.278074], [1.699507, 4.429346, 28.930175], [1.690605, 4.437616, 37.207101], [1.681703, 4.445886, 45.484027], [4.416358, 3.830303, 27.749487], [4.407456, 3.838573, 36.026413], [4.398554, 3.846843, 44.303339], [4.753785, 5.177513, 22.12199], [4.744883, 5.185783, 30.398916], [4.735981, 5.194053, 38.675842], [4.727079, 5.202323, 46.952768], [3.507659, 2.432421, 30.344869], [3.498757, 2.440691, 38.621795], [3.489855, 2.448961, 46.898721], [-0.002225, 5.526067, 24.188736], [-0.011127, 5.534337, 32.465662], [-0.020029, 5.542607, 40.742588], [2.759775, 2.764067, 24.188736], [2.750873, 2.772337, 32.465662], [2.741971, 2.780607, 40.742588], [2.762, 2.762, 0.0], [-0.006676, 5.530202, 28.327199], [-0.015578, 5.538472, 36.604125], [-0.02448, 5.546742, 44.881051], [2.755324, 2.768202, 28.327199], [2.746422, 2.776472, 36.604125], [2.73752, 2.784742, 44.881051], [2.886114, 5.206837, 26.286056], [2.877212, 5.215107, 34.562982], [2.86831, 5.223377, 42.839908], [5.392319, 2.448872, 26.304204], [5.383417, 2.457142, 34.58113], [5.374515, 2.465412, 42.858056], [2.633436, 0.321297, 22.091416], [2.624534, 0.329567, 30.368342], [2.615632, 0.337837, 38.645268], [2.60673, 0.346107, 46.922194], [0.118329, 3.087532, 30.350194], [0.109427, 3.095802, 38.62712], [0.100525, 3.104072, 46.904046]]}, "structure_after_relaxing_A": {"symbols": ["O", "O", "O", "O", "O", "O", "O", "O", "O", "O", "O", "O", "O", "O", "O", "O", "O", "O", "O", "O", "O", "O", "O", "O", "O", "O", "O", "O", "O", "O", "O", "O", "O", "Ta", "Ta", "Ta", "Ta", "Ta", "Ta", "Ta", "Ta", "Ta", "Ta", "Ta", "K", "K", "K", "K", "K", "K", "K", "K", "K", "K", "K", "O", "O", "O", "O", "O", "O", "O", "O", "O", "O", "O", "O", "O", "O", "O", "O", "O", "O", "O", "O", "O", "O", "O", "O", "O", "O", "O", "O", "O", "O", "O", "O", "O", "O", "O", "O", "O", "O", "O", "In", "In", "In", "In", "In", "In", "In", "In", "In", "In", "Sc", "Sc", "Sc", "Y", "Y", "Y", "Y", "Y", "Y", "Y", "Y", "Y", "Y", "Y", "Y", "Y"], "cell": [[5.524, 0.0, 0.0], [0.0, 5.524, 0.0], [-0.028932, 0.026878, 49.019514]], "positions": [[1.027187, 1.556549, 48.419027], [1.378832, 1.383162, 8.042561], [1.375895, 1.378859, 16.051502], [4.140832, 1.378838, 8.044352], [4.135796, 1.387646, 16.121073], [1.544462, 4.459431, 48.408987], [1.383168, 4.145162, 8.042561], [1.364149, 4.140409, 16.039665], [4.145168, 4.140838, 8.044352], [4.128688, 4.150383, 16.105279], [0.111651, 5.536565, 1.921784], [0.00083, 5.524186, 10.05432], [0.088877, 5.517481, 18.094721], [2.672188, 2.760998, 2.076173], [2.76117, 2.762186, 10.05432], [2.633418, 2.804448, 18.086306], [1.384415, 1.351527, 4.064381], [1.378832, 1.383162, 12.06608], [1.27684, 1.499265, 20.280883], [4.154695, 1.361201, 3.995122], [4.140832, 1.378838, 12.064288], [3.970951, 1.250062, 19.899482], [1.367037, 4.128831, 4.062404], [1.383168, 4.145162, 12.06608], [1.596302, 4.409866, 20.435239], [4.150311, 4.140084, 3.993043], [4.145168, 4.140838, 12.064288], [4.316644, 3.99984, 19.926142], [-0.016825, 5.517588, 6.027291], [-0.00083, 5.523814, 14.076048], [2.776447, 2.757704, 6.049359], [2.76283, 2.761814, 14.076048], [3.100218, 2.588894, 21.959922], [-0.100149, -0.017913, -0.023544], [-0.0, 5.524, 8.043456], [-0.002699, 5.523431, 16.084067], [2.762, 2.762, 8.043456], [2.744757, 2.766488, 16.078365], [0.009914, 5.506626, 4.059411], [-0.0, 5.524, 12.065184], [-0.082992, 5.595634, 20.119152], [2.761363, 2.744067, 3.985262], [2.762, 2.762, 12.065184], [2.773704, 2.860183, 20.110612], [2.748151, 5.477632, 2.067701], [2.761977, 5.523997, 10.05432], [2.735491, 5.534919, 18.036147], [0.008703, 2.710424, 2.069316], [2.3e-05, 2.761997, 10.05432], [-0.018267, 2.745218, 18.035962], [2.764663, 5.51631, 6.038719], [2.762023, 5.524003, 14.076048], [0.000299, 2.754008, 6.038482], [-2.3e-05, 2.762003, 14.076048], [0.044685, 2.958619, 22.20707], [1.366297, 1.478277, 23.577038], [1.074647, 1.680723, 31.780311], [1.067271, 1.692587, 40.054074], [4.037191, 1.126144, 24.826617], [3.829136, 1.101477, 33.12737], [3.829276, 1.127555, 41.406882], [3.792513, 0.91746, 0.001632], [1.993659, 4.535604, 23.746157], [1.672609, 4.443197, 31.803953], [1.659689, 4.454568, 40.076076], [4.550622, 3.842526, 24.87797], [4.427099, 3.863951, 33.151012], [4.407075, 3.891923, 41.434517], [4.634501, 3.75916, 0.00495], [0.849995, 0.34134, 26.32368], [0.756862, 0.358892, 34.532407], [0.766165, 0.387261, 42.794816], [2.06003, 3.104905, 26.342031], [1.994087, 3.112253, 34.586455], [1.969262, 3.138592, 42.851657], [1.11901, 1.706347, 28.91115], [1.085388, 1.714371, 37.181837], [1.07624, 1.7247, 45.491486], [3.851014, 1.113624, 27.69906], [3.802239, 1.115328, 36.001148], [3.808248, 1.132507, 44.274111], [1.70533, 4.405419, 28.975726], [1.690605, 4.437616, 37.207101], [1.698954, 4.458176, 45.500203], [4.441426, 3.83729, 27.75376], [4.407456, 3.838573, 36.026413], [4.402973, 3.856235, 44.314508], [4.977108, 5.544573, 22.022367], [4.748983, 5.185171, 30.405583], [4.735981, 5.194053, 38.675842], [4.853528, 5.295504, 46.9255], [3.526572, 2.42632, 30.352662], [3.498757, 2.440691, 38.621795], [3.403105, 2.511132, 46.826667], [0.166534, 5.465302, 24.258888], [-0.011127, 5.534337, 32.465662], [-0.018446, 5.549829, 40.735891], [2.806744, 2.736447, 24.295534], [2.750873, 2.772337, 32.465662], [2.737715, 2.788095, 40.738875], [2.786003, 2.791462, -0.061232], [0.022381, 5.525299, 28.345216], [-0.015578, 5.538472, 36.604125], [0.018077, 5.551902, 44.84298], [2.788515, 2.773824, 28.342996], [2.746422, 2.776472, 36.604125], [2.704631, 2.791397, 44.858884], [2.96724, 5.213605, 26.217908], [2.877212, 5.215107, 34.562982], [2.885294, 5.233138, 42.839478], [5.447512, 2.429925, 26.3533], [5.383417, 2.457142, 34.58113], [5.356877, 2.47554, 42.854139], [2.673134, 0.324869, 22.161647], [2.632928, 0.327904, 30.377296], [2.615632, 0.337837, 38.645268], [2.651343, 0.357222, 46.942193], [0.137997, 3.09058, 30.351334], [0.109427, 3.095802, 38.62712], [0.033876, 3.097925, 46.924386]]}}, "run_times": ["r²SCAN relaxation of a strained layer in the DFT code, 4 runs (20 atoms): 23 to 98 s each on 16 vCPUs (AMD EPYC).", "r²SCAN bands and permittivity of a strained layer in the DFT code, 2 runs (20 atoms): 90 to 101 s each on 16 vCPUs (AMD EPYC, Intel Xeon).", "r²SCAN, HSE06, dielectric-dependent hybrid and spin–orbit levels of a strained layer in the DFT code, 2 runs (20 atoms): 147 to 190 s each on 16 vCPUs (AMD EPYC, Intel Xeon).", "r²SCAN relaxation of the superlattice (120 atoms): 235 s on 16 vCPUs (Intel Xeon)."]}